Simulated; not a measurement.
{"formula": "RuBi4Br2", "space_group": "C2/m", "property": "spin–orbit splittings at the band edges", "method": {"name": "r²SCAN with spin–orbit coupling", "program": "dft", "known_error": "In our tests on 11 semiconductors with no atom heavier than tellurium, r²SCAN's split-off energies were typically 5% under the measured ones (in Carrier and Wei, arXiv:cond-mat/0403409), while its gaps are usually too narrow, and its spin splittings have had only one test against measurement (Sakano et al., arXiv:1205.3005)."}, "notes": ["The bands, and so the gap, were made self-consistent with spin–orbit coupling, with no atom moved.", "The crystal has an inversion, which with time reversal keeps every level twofold, so no band's spins are split.", "Coordinates of k are in the reciprocal axes of the conventional cell.", "The remaining notes are on the crystal's structure and ground state.", "The ground state's two gaps alone don't show whether spin–orbit coupling has inverted the bands.", "Without spin–orbit coupling, the gap in r²SCAN+rVV10 of a compound of Pb, Bi or Po can be far wider than the real one, as it is in PbTe and Bi₂Te₃."], "caution": "Some of these results are doubtful; see the notes after them.", "structure": {"cell": {"a": 15.911, "b": 6.766, "c": 10.589, "beta": 129.49}, "sites": [["Ru", "4g", 0, 0.2092, 0], ["Bi", "4i", 0.0874, 0, 0.2843], ["Bi", "4i", 0.1723, 0, 0.0632], ["Bi", "4i", 0.3366, 0, 0.7788], ["Bi", "4i", 0.444, 0, 0.1377], ["Br", "4i", 0.1035, 0, 0.7274], ["Br", "4i", 0.3252, 0, 0.4288]], "relaxed_in": "r²SCAN+rVV10", "starting_structure": "a calculated one from the Materials Project"}, "values": {"r²SCAN_gap_without_the_coupling_eV": 0.58, "r²SCAN_gap_with_the_coupling_eV": 0.63, "valence_top_at": "near k = (0.64, 0.15, −0.35)", "conduction_bottom_at": "zone-boundary point k = (1, 0, −0.5)", "valence_spin_splitting_meV": 0, "valence_spin_splitting_coefficient_α_eV_Å": 0, "conduction_spin_splitting_meV": 0, "conduction_spin_splitting_coefficient_α_eV_Å": 0}, "ground_state": {"method": "r²SCAN+rVV10", "program": "dft", "energy_above_hull_meV_per_atom": 0, "magnetic_order": "none"}, "notes_on_the_results": {"notes": ["In so narrow a gap the coupling may have inverted the bands, which this calculation doesn't check.", "Without the coupling, neither edge is a threefold level that lies clear of the other bands, so no split-off energy is given."]}, "run_times": {"this_property": ["r²SCAN single point (14 atoms, 24 k-points): 12 s on 4 vCPUs (AMD EPYC).", "r²SCAN single point (14 atoms, 96 k-points): 10 s on 16 vCPUs (AMD EPYC).", "r²SCAN single point with band energies, 2 runs (14 atoms, 60 k-points): 8 s (bands at 22 k-points) and 16 s (bands at 102 k-points) on 16 vCPUs (AMD EPYC).", "r²SCAN+SOC single point with band energies (14 atoms, 36 k-points, with a search for the band edges over many further k-points): 22 s on 16 vCPUs (AMD EPYC).", "Together these used 16 vCPU-minutes."]}}